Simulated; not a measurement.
{"formula": "Zr2TiIr2In3", "space_group": "Amm2", "property": "electric field gradients and quadrupole couplings", "method": {"name": "r²SCAN", "program": "dft", "known_error": "These runs use's own PAW data, which differ from the ground state's."}, "notes": ["The gradients are for atoms at rest. Vzz is the tensor's principal value of largest size. A coupling is the size of eQVzz/h, for the isotope's tabulated quadrupole moment Q (Stone, IAEA, INDC(NDS)-0833, 2021). A site's number counts its element's sites in the structure's order.", "Spin–orbit coupling is left out, which can move the gradients at and beside Ir and In. In our tests it moved some heavy elements' by next to nothing, and Bi's in Bi₂Se₃ by over half."], "caution": "Some of these results are doubtful; see the notes after them.", "values": {"sites": {"Zr": {"Vzz_1e21_V_per_m2": 10.6, "asymmetry": 0.36, "isotope": "91Zr", "quadrupole_coupling_size_MHz": 45.1, "highest_NQR_line_MHz": 13.2}, "Ti": {"Vzz_1e21_V_per_m2": 5.12, "asymmetry": 0.42, "isotope": "49Ti", "quadrupole_coupling_size_MHz": 30.6, "highest_NQR_line_MHz": 6.43}, "Ir": {"Vzz_1e21_V_per_m2": 21.8, "asymmetry": 0.23, "Vzz_axis": "along a", "isotope": "191Ir", "quadrupole_coupling_size_MHz": 430, "highest_NQR_line_MHz": 217}, "In1": {"Vzz_1e21_V_per_m2": -10.8, "asymmetry": 0.33, "isotope": "115In", "quadrupole_coupling_size_MHz": 202, "highest_NQR_line_MHz": 33.4}, "In2": {"Vzz_1e21_V_per_m2": -7.93, "asymmetry": 0.47, "isotope": "115In", "quadrupole_coupling_size_MHz": 148, "highest_NQR_line_MHz": 24.2}}}, "structure": {"cell": {"a": 3.2, "b": 12.978, "c": 7.454}, "sites": [["Zr", "4d", 0, 0.2107, 0], ["Ti", "2a", 0, 0, 0.3672], ["Ir", "4e", 0.5, 0.1608, 0.2937], ["In", "2b", 0.5, 0, 0.0264], ["In", "4e", 0.5, 0.1139, 0.6719]], "relaxed_in": "r²SCAN", "starting_structure": "a calculated one from the Open Quantum Materials Database"}, "ground_state": {"method": "r²SCAN", "program": "dft", "energy_above_hull_meV_per_atom": 22, "magnetic_order": "none"}, "notes_on_the_results": {"notes": ["By Löwdin's projections in the DFT code, Ir's d orbitals hold 8.01 electrons, and dxy + dx²−y² − (dxz + dyz)/2 − dz² is +0.10, with z along the axis of Vzz. These counts move charge from anions to cations, so they compare only between sites with like neighbours, and to about 0.03 electron. A positive imbalance makes Vzz more positive, but uneven p orbitals, which aren't counted, often outweigh it.", "The gradient at Ir is less sure than the known error says.", "At Zr, Ti, In1 and In2, a coarser mesh of k-points may change the gradient by up to a quarter, or by 0.04 × 10²¹ V/m² where it is small."]}, "run_times": {"this_property": ["r²SCAN single point with electric field gradients (8 atoms, 2,496 k-points): 8.6 min on 4 vCPUs (Intel Xeon).", "r²SCAN single point with electric field gradients on a coarser k-mesh as a check (8 atoms, 1,200 k-points): 91 s on 4 vCPUs (Intel Xeon).", "r²SCAN single point (8 atoms, 600 k-points): 51 s on 4 vCPUs (AMD EPYC).", "Together these used 44 vCPU-minutes."]}}